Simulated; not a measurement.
{"formula": "KTl2BrF2", "space_group": "P2_1/m", "property": "Bader charges", "method": {"name": "r²SCAN+rVV10, with Bader's analysis of the density", "program": "our DFT code", "known_error": "In our tests on over 100 crystals, our DFT code's and VASP's mean charges of an element differed by 0.01 e in the median, and by about 0.3 e at most, in perchlorates, where our DFT code's match a calculation with all the electrons."}, "notes": ["A Bader charge is not an oxidation state: in a salt it's usually smaller, and in an alloy it also counts how the atoms share the space.", "Our own script averages the atoms' charges, and gives any maximum of the density on a bond between two like atoms of a non-metal or metalloid to those atoms.", "The values leave out spin–orbit coupling.", "The remaining notes are on the crystal's structure and ground state.", "Without spin–orbit coupling, the gap in r²SCAN+rVV10 of a halide of Tl or Pb is typically about 10% too narrow.", "With spin–orbit coupling a gap in r²SCAN+rVV10 is usually too narrow, so it needn't be nearer the real one than the gap without."], "caution": "The crystal's structure or ground state is in some doubt; see the notes after the results.", "structure": {"cell": {"a": 7.097, "b": 6.162, "c": 7.21, "beta": 106.11}, "sites": [["K", "2e", 0.1605, 0.25, 0.4529], ["Tl", "2e", 0.0709, 0.25, 0.9463], ["Tl", "2e", 0.5865, 0.25, 0.195], ["Br", "2e", 0.6513, 0.25, 0.674], ["F", "4f", 0.1396, 0.5067, 0.7268]], "relaxed_in": "r²SCAN+rVV10", "starting_structure": "a calculated one from the Alexandria database"}, "values": {"mean_charges_e": {"K": 0.87, "Tl": 0.73, "Br": -0.72, "F": -0.8}, "mean_basin_volumes_Å3": {"K": 19.4, "Tl": 30.4, "Br": 40.1, "F": 15.6}}, "ground_state": {"method": "r²SCAN+rVV10", "program": "our DFT code", "energy_above_hull_meV_per_atom": 28, "magnetic_order": "none"}, "notes_on_the_results": {"notes": ["The remaining notes are on the crystal's structure and ground state.", "The crystal's strongest bonds, judged by their lengths, formed layers before its relaxation, and now form a three-dimensional network."]}, "run_times": {"this_property": ["Our DFT code, r²SCAN+rVV10 single point with Bader charges (12 atoms, 120 k-points): 11 s on 16 vCPUs (Intel Xeon)."]}}